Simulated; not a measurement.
{"formula": "Rb2PbNiF6", "space_group": "Fm-3m", "property": "refractive index and optical absorption", "method": {"name": "r²SCAN+U by independent particles, moved to HSE06's gap, without excitons, local fields, phonons or spin–orbit coupling", "program": "dft", "known_error": "We have no test on magnets, and in our tests on 54 other crystals with direct gaps over 1.2 eV, it missed the refractive index measured below the gap by 3% on average."}, "notes": ["In a magnet one shift for all transitions is crude, and those within an ion's own shell, which colour many such crystals, are missing. If p, d or f levels of Pb form a band edge, spin–orbit coupling mixes them, which can brighten a weak or forbidden transition, though not one that parity forbids.", "Spin–orbit coupling, which is left out, narrows the band gap by an estimated 0.36 eV, and may move the onsets by as much.", "The onsets share the error of HSE06's gap. In our tests on 44 magnetic insulators of 3d metals, HSE06 missed the measured gap, mostly an edge of absorption, by 0.7 eV on average, and was usually too wide.", "The remaining notes are on the crystal's structure and ground state.", "In our tests on five chlorides and bromides, the gap in r²SCAN with a U was up to 1.5 eV too narrow. We have tested no fluoride, whose gap may be several eV too narrow.", "With spin–orbit coupling a gap in r²SCAN+U is usually too narrow, so it needn't be nearer the real one than the gap without.", "r²SCAN+U can choose the wrong magnetic order, or give one to a crystal that really has none."], "caution": "Some of these results are doubtful; see the notes after them.", "values": {"refractive_index_at_long_wavelengths": 1.6, "electronic_permittivity": 2.56, "refractive_index_at_589_nm": 1.62, "abbe_number": 43, "onset_of_direct_absorption_at_1_per_μm_eV": 5.71, "onset_above_band_gap_eV": 0.24, "onset_of_direct_absorption_at_10_per_μm_eV": 5.75, "direct_absorption_at_589_nm_per_μm": 0, "efficiency_of_an_ideal_solar_cell_0.5_μm_thick_by_direct_absorption_percent": 0.0}, "structure": {"cell": {"a": 8.823}, "sites": [["Rb", "8c", 0.25, 0.25, 0.25], ["Pb", "4a", 0, 0, 0], ["Ni", "4b", 0.5, 0.5, 0.5], ["F", "24e", 0.2721, 0, 0]], "relaxed_in": "r²SCAN+U (U = 2.4 eV on Ni)", "starting_structure": "a calculated one from the Alexandria database"}, "ground_state": {"method": "r²SCAN+U", "program": "dft", "energy_above_hull_meV_per_atom": 25, "magnetic_order": "antiferromagnetic"}, "notes_on_the_results": {"notes": ["Every transition is moved up by 1.10 eV, which makes the least direct gap 5.71 eV, as in HSE06. The band gap in HSE06 is 5.47 eV, and without phonons nothing is absorbed between the two.", "The transition across r²SCAN+U's least direct gap is weak: its Kane energy 2|p|²/m is 0.69 eV, as a mean over polarisations. The first transition at that point whose mean Kane energy is 1 eV or more lies 0.05 eV higher. But absorption is strong just above that gap, so the transition across the least direct gap doesn't describe the edge.", "The polarisations' onsets lie close together: their spread, from where one reaches 1 per μm to where all do, is 0.01 eV.", "Up to 13 eV, the mean ε₂, smoothed by 0.1 eV, has 5 peaks, of which the lowest in energy and the most prominent are 1.4 at 5.9 eV, 2.3 at 6.9 eV, 2.2 at 9.5 eV and 1.4 at 12.3 eV.", "The order of its spins splits polarisations that the given structure makes alike, so the spread of the onsets is unsure, and the birefringence may owe something to that order."]}, "run_times": {"this_property": ["HSE06 single point with band energies (20 atoms, 25 k-points, bands at 4 k-points, spin-polarised): 19 s on 16 vCPUs (AMD EPYC).", "r²SCAN+U single point with independent-particle optics (20 atoms, 108 k-points, 171 bands, k·p interpolation between the k-points, spin-polarised): 58 s on 16 vCPUs (Intel Xeon).", "r²SCAN+U single point with independent-particle optics (20 atoms, 108 k-points, 1 k-point for the optics, 52 empty bands, spin-polarised): 20 s on 16 vCPUs (Intel Xeon).", "Together these used 26 vCPU-minutes."]}}